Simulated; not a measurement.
{"guest": "H", "face": "RuAl(100)", "about": "H on the face and between the atoms under it. That bears on whether it gathers at the face of a growing film of RuAl, or is buried in it. The face was cut from the crystal with a = 2.99 Å, with Al outermost.", "coverage": "7 H atoms in the cell, or 9.8 on each nm². One goes under the face while the others stay on their sites.", "method": "Plane-wave PAW DFT in VASP 6.6.1, with its usual datasets at 450 eV. rev-vdW-DF2 made the structures, from the proposals of the learned potential PET-MAD. RPBE, BEEF-vdW and r²SCAN+rVV10 are single points on those, with all lengths scaled to each one's own lattice. The face is an ideal one, in a small cell with no other defect, and energies are electronic unless they say otherwise. The slab is Al40Ru32, 11.8 Å thick with its lowest 24 atoms held, in a cell of 0.72 nm² by 25.5 Å. Its k-mesh is 3×3 for structures and 4×4 shifted for energies, which are extrapolated from a Gaussian smearing of 0.2 eV, and have a dipole correction. The slab's runs have no spin, and each state was tested for a magnet from one start in rev-vdW-DF2. Against rev-vdW-DF2's, lengths are +1.0% in RPBE, +0.6% in BEEF-vdW, -0.4% in r²SCAN+rVV10. A depth is measured from the surface that a ball of radius 4 Å traces as it rolls over the film's nuclei. An atom is on the face where that is negative, shallow down to 2.15 Å, and deep from there to 4.3 Å.", "search": "PET-MAD relaxed 64 layers on the lone atom's sites, and DFT 1 of them. The layer is the lowest whose atoms all stay apart and on the face. The atom that goes under is PET-MAD's most weakly bound, among those whose removal moves no other by over 0.9 Å, if there are any. PET-MAD relaxed 480 starts of that atom, on the face and under it, and found 75 minima that leave the other atoms on their sites. DFT relaxed the lowest few of each zone, and also started in up to three shallow holes where PET-MAD has no minimum. A zone's state is the lowest that ended there. Any structure in which whole planes of the film had slid was set aside, even if lower, since these values are for the unfaulted film. PET-MAD then tried 96 bands between near minima, and 48 pushes of the atom. A top is the highest saddle that DFT converged on the lowest route that was found between two states, and was followed down on both sides. A route may begin at any site on the face whose depth is less than −0.8 Å, since moves along the face are taken to be easier. A lower state or route may exist, and a hop this near the face needn't have the bulk's barrier.", "known_errors": ["Our check against measurements, mostly quoted ones, had only lone atoms in pure metals, with no halogen and only two on a lattice site. It added the interstitials' zero-point energies. For the deepest H's energy against the enthalpy of solution in the bulk, in 14 cases (H), rev-vdW-DF2 was off by a mean 0.11 eV (24% of their mean size), and by 21% in the changes between them, which met our mark. The first figure is 42% in RPBE, 52% in BEEF-vdW and 23% in r²SCAN+rVV10. For the face's state against the deepest, beside the enthalpy of segregation, in 15 cases (C, S, Si and H), rev-vdW-DF2 was off by a mean 0.29 eV (23% of their mean size), and by 56% in the changes between them, which missed our mark. The first figure is 25% in RPBE, 25% in BEEF-vdW and 30% in r²SCAN+rVV10. Those on a lattice site were off by 0.70 eV (50%) and 0.75 eV (79%), against measurements that we had marked beforehand as weak.", "For the barriers against measured ones, most of which are of diffusion in the bulk and were set beside the inner hop's, in 15 cases (C, H, N and O), rev-vdW-DF2 was off by a mean 0.24 eV (18% of their mean size), and by 34% in the changes between them, which missed our mark. The first figure is 17% in RPBE, 19% in BEEF-vdW and 19% in r²SCAN+rVV10.", "In random samples, the differences between a case's states and tops moved by a mean 0.01 eV (1% of their mean size) and at most 0.10 eV, in 174 cases, with two more k-points each way in rev-vdW-DF2. Lone atoms' formation energies then moved by a mean 0.01 eV (1% of their mean size) and at most 0.14 eV, in 171 cases. The Bader charges' grid wasn't tested.", "Our DFT code, a second code with its own datasets, differed on the energies between states and tops by a mean 0.02 eV (1% of their mean size) and at most 0.14 eV, in 122 cases, and in r²SCAN+rVV10 by a mean 0.02 eV (1% of their mean size) and at most 0.15 eV, in 122 cases. It didn't repeat the formation energies.", "On lattice sites, a larger slab moved those differences in rev-vdW-DF2 by a mean 0.11 eV (13% of their mean size) and at most 0.53 eV, in 18 cases, and the formation energies by a mean 0.09 eV (5% of their mean size) and at most 0.59 eV, in 20 cases.", "Between the atoms, a larger slab moved those differences in rev-vdW-DF2 by a mean 0.08 eV (4% of their mean size) and at most 0.37 eV, in 9 cases, and the formation energies by a mean 0.05 eV (4% of their mean size) and at most 0.20 eV, in 9 cases.", "With three times the starts, on the same potential, 1 of 119 states and 1 of 15 tops were new or over 0.05 eV lower."], "states": {"on the face": {"mean_formation_energy_eV": {"from": "½ H2, in the gas", "rev-vdW-DF2": -0.16, "RPBE": -0.06, "BEEF-vdW": -0.06, "r²SCAN+rVV10": -0.2, "range": "0.14 eV, 117% of their mean size", "signs": "agree"}, "in_rev-vdW-DF2": {"depth_Å": -0.94, "height_over_the_clean_face's_outermost_atoms_Å": 0.51, "nearest_neighbours_Å": {"Ru": [1.68]}, "nearest_other_guest_Å": 2.49, "bader_charge_e": -0.38, "largest_move_of_a_film_atom_Å": 0.26, "strain_energy_of_the_film_without_its_guests_on_the_structures_mesh_eV": 0.7, "wavenumbers_cm-1": "406 636 1717", "it_and_its_neighbours_Å": "H 0.00 0.00 0.51; Ru 0.09 0.04 -1.16; H -2.00 -2.01 0.45; H 0.06 -2.10 1.85; H -1.98 2.09 0.48; H -4.09 -2.06 1.85; H 2.19 -1.99 0.50; H 0.12 2.13 1.85"}}, "shallow": {"energy_over_that_on_the_face_eV": {"rev-vdW-DF2": 0.8, "RPBE": 0.82, "BEEF-vdW": 0.85, "r²SCAN+rVV10": 0.87, "range": "0.07 eV, 8% of their mean size", "signs": "agree"}, "in_rev-vdW-DF2": {"depth_Å": 1.68, "height_over_the_clean_face's_outermost_atoms_Å": -1.92, "nearest_neighbours_Å": {"Ru": [1.69, 1.71], "Al": [1.84, 1.88]}, "nearest_other_guest_Å": 2.9, "bader_charge_e": -0.51, "largest_move_of_a_film_atom_Å": 0.29, "strain_energy_of_the_film_without_its_guests_on_the_structures_mesh_eV": 0.97, "wavenumbers_cm-1": "1010 1160 1667", "it_and_its_neighbours_Å": "H 0.00 0.00 -1.92; Ru -1.06 1.11 -1.21; Ru 1.09 -1.05 -1.11; Al -1.14 -1.11 -2.83; Al 1.13 1.15 -2.88; H -3.16 -1.03 0.46; H -1.12 -1.05 1.89; H -3.17 3.22 0.49; H 3.27 -1.03 1.90; H 1.08 -1.05 0.56; H -1.06 3.22 1.90"}}, "deep": {"energy_over_that_on_the_face_eV": {"rev-vdW-DF2": 0.71, "RPBE": 0.73, "BEEF-vdW": 0.76, "r²SCAN+rVV10": 0.77, "range": "0.06 eV, 8% of their mean size", "signs": "agree"}, "in_rev-vdW-DF2": {"depth_Å": 4.05, "height_over_the_clean_face's_outermost_atoms_Å": -4.25, "nearest_neighbours_Å": {"Ru": [1.68, 1.69], "Al": [1.85, 1.85]}, "nearest_other_guest_Å": 4.99, "bader_charge_e": -0.5, "largest_move_of_a_film_atom_Å": 0.3, "strain_energy_of_the_film_without_its_guests_on_the_structures_mesh_eV": 0.88, "wavenumbers_cm-1": "1019 1055 1734", "it_and_its_neighbours_Å": "H 0.00 0.00 -4.25; Ru -1.57 0.60 -4.26; Ru 0.61 -1.57 -4.28; Al 0.62 0.62 -5.88; Al 0.64 0.62 -2.63; H -1.52 0.59 0.47; H 0.54 0.57 1.89; H -1.51 -3.64 0.50; H -3.57 0.59 1.90; H 2.72 0.59 0.55; H 0.58 -3.62 1.90"}}}, "barriers": {"rates": "By transition-state theory for one atom, at kT/h over the highest in free energy of the top and the two states, with no tunnelling or count of equivalent paths. Only that atom vibrates, harmonically and as in rev-vdW-DF2, with modes under 50 cm⁻¹ raised to that. At a top it has the two modes across its own motion.", "°C": [200, 300, 400], "from the face to the shallow state": {"route": "PET-MAD's route has 2 saddles, of which DFT tried the highest 2. DFT tried the tops of 2 routes.", "inward": {"barrier_eV": {"rev-vdW-DF2": 1.0, "RPBE": 1.0, "BEEF-vdW": 1.03, "r²SCAN+rVV10": 1.09, "range": "0.09 eV, 9% of their mean size"}, "rev-vdW-DF2_zero_point_change_to_the_top_eV": 0.04, "rev-vdW-DF2_prefactor_at_300_°C_per_s": "6.2e+12", "log10_rate_constant_per_s": {"rev-vdW-DF2": [1.8, 3.7, 5.1], "RPBE": [1.7, 3.7, 5.0], "BEEF-vdW": [1.4, 3.4, 4.8], "r²SCAN+rVV10": [0.8, 2.9, 4.4], "range": [1.0, 0.8, 0.7]}}, "outward": {"barrier_eV": {"rev-vdW-DF2": 0.2, "RPBE": 0.18, "BEEF-vdW": 0.19, "r²SCAN+rVV10": 0.22, "range": "0.04 eV, 20% of their mean size"}, "rev-vdW-DF2_zero_point_change_to_the_top_eV": -0.03, "rev-vdW-DF2_prefactor_at_300_°C_per_s": "1.1e+13", "log10_rate_constant_per_s": {"rev-vdW-DF2": [11.2, 11.5, 11.8], "RPBE": [11.4, 11.7, 12.0], "BEEF-vdW": [11.3, 11.7, 11.9], "r²SCAN+rVV10": [11.0, 11.4, 11.7], "range": [0.4, 0.3, 0.3]}}, "top_in_rev-vdW-DF2": {"depth_Å": 0.62, "height_over_the_clean_face's_outermost_atoms_Å": -0.79, "nearest_neighbours_Å": {"Ru": [1.65, 1.68], "Al": [1.78]}, "nearest_other_guest_Å": 2.17, "bader_charge_e": -0.47, "largest_move_of_a_film_atom_Å": 0.51, "strain_energy_of_the_film_without_its_guests_on_the_structures_mesh_eV": 1.31, "wavenumbers_cm-1": "1366 1969", "it_and_its_neighbours_Å": "H 0.00 0.00 -0.79; Ru -0.70 -1.41 -1.26; Ru 1.45 0.78 -1.11; Al -0.77 1.06 0.41; H -2.79 0.68 0.48; H -0.68 0.74 1.98; H -2.80 -3.47 0.46; H 3.64 0.77 1.89; H 1.49 0.82 0.56; H -0.70 -3.48 1.89"}, "minima_on_its_two_sides_in_rev-vdW-DF2": {"outer": {"is": "on the face", "depth_Å": -0.13, "eV_against_the_top_on_the_structures_mesh": -0.19}, "inner": {"is": "shallow", "depth_Å": 1.18, "eV_against_the_top_on_the_structures_mesh": -0.12}}}, "from the shallow state to the deep state": {"route": "PET-MAD's route has 10 saddles, of which DFT tried the highest 4. DFT tried the tops of 2 routes.", "inward": {"no_single_barrier_or_rate": "On PET-MAD the route passes a minimum 0.9 eV under this state, at a depth of -0.9 Å, from which it has to climb 1.0 eV. If it is that deep, it would hold the atom, and the top's height wouldn't give the time that this way takes.", "top_over_this_state_eV": {"rev-vdW-DF2": 0.21, "RPBE": 0.19, "BEEF-vdW": 0.2, "r²SCAN+rVV10": 0.22, "range": "0.03 eV, 15% of their mean size"}}, "outward": {"no_single_barrier_or_rate": "On PET-MAD the route passes a minimum 0.8 eV under this state, at a depth of -0.9 Å, from which it has to climb 1.0 eV. If it is that deep, it would hold the atom, and the top's height wouldn't give the time that this way takes.", "top_over_this_state_eV": {"rev-vdW-DF2": 0.29, "RPBE": 0.28, "BEEF-vdW": 0.28, "r²SCAN+rVV10": 0.32, "range": "0.04 eV, 14% of their mean size"}}, "top_in_rev-vdW-DF2": {"depth_Å": 0.67, "height_over_the_clean_face's_outermost_atoms_Å": -0.84, "nearest_neighbours_Å": {"Ru": [1.65, 1.67], "Al": [1.78]}, "nearest_other_guest_Å": 3.01, "bader_charge_e": -0.52, "largest_move_of_a_film_atom_Å": 0.51, "strain_energy_of_the_film_without_its_guests_on_the_structures_mesh_eV": 1.14, "wavenumbers_cm-1": "1436 1936", "it_and_its_neighbours_Å": "H 0.00 0.00 -0.84; Ru -0.71 -1.44 -1.24; Ru 1.41 0.74 -1.34; Al -0.75 0.98 0.43; H -2.81 -3.52 0.45; H -0.72 -3.52 1.87; H -2.82 0.65 0.51; H 3.58 -3.52 1.85; H 1.43 -3.52 0.48; H -0.67 0.69 2.01"}, "minima_on_its_two_sides_in_rev-vdW-DF2": {"outer": {"is": "shallow", "depth_Å": 0.01, "eV_against_the_top_on_the_structures_mesh": -0.19}, "inner": {"is": "shallow", "depth_Å": 1.27, "eV_against_the_top_on_the_structures_mesh": -0.14}}}}, "run_times": ["rev-vdW-DF2 single points on a crystal at several volumes in VASP (2 atoms): 379 s on 16 vCPUs (AMD EPYC).", "RPBE single points on a crystal at several volumes in VASP (2 atoms): 29 s on 16 vCPUs (AMD EPYC).", "BEEF-vdW single points on a crystal at several volumes in VASP (2 atoms): 378 s on 16 vCPUs (AMD EPYC).", "r²SCAN+rVV10 single points on a crystal at several volumes in VASP (2 atoms): 96 s on 16 vCPUs (AMD EPYC).", "a search with the learned potential PET-MAD, 9 runs (72 to 79 atoms): 15 to 4,681 s each on 16 vCPUs (AMD EPYC, Intel Xeon).", "rev-vdW-DF2 relaxation of a slab in VASP, with the learned potential PET-MAD choosing the steps, 17 runs (72 to 79 atoms): 604 to 2,602 s each on 16 vCPUs (AMD EPYC, Intel Xeon).", "rev-vdW-DF2 single point on a slab in VASP, with Bader's charges by critic2, 9 runs (72 to 79 atoms): 581 to 1,105 s each on 16 vCPUs (AMD EPYC, Intel Xeon).", "RPBE, BEEF-vdW and r²SCAN+rVV10 single points on a slab in VASP, 6 runs (72 to 79 atoms): 2,610 to 5,032 s each on 16 vCPUs (AMD EPYC, Intel Xeon).", "rev-vdW-DF2 test for spin in VASP (72 atoms): 2,073 s on 16 vCPUs (AMD EPYC).", "rev-vdW-DF2 test for spin, force constants of a guest, and single point without it in VASP, 5 runs (79 atoms): 2,516 to 2,901 s each on 16 vCPUs (AMD EPYC, Intel Xeon).", "rev-vdW-DF2 search for a saddle in VASP, with the learned potential PET-MAD choosing the steps, 8 runs (79 atoms): 1,146 to 3,276 s each on 16 vCPUs (AMD EPYC, Intel Xeon).", "rev-vdW-DF2 relaxations from a saddle's two sides in VASP, with the learned potential PET-MAD choosing the steps, 2 runs (79 atoms): 1,700 to 1,956 s each on 16 vCPUs (AMD EPYC, Intel Xeon).", "rev-vdW-DF2 relaxation of a molecule, and its single points in four functionals, in VASP (2 atoms): 132 s on 16 vCPUs (AMD EPYC)."]}